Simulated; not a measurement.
{"formula": "NiPd5", "space_group": "P4/mmm", "property": "surface energy and work function", "of": {"face": "(0 0 1)", "terminations": ["Pd, with Pd at 1.98 Å, Pd at 3.99 Å and Ni at 5.68 Å beneath it as cut", "Pd, with Pd at 2.01 Å and Ni at 3.69 Å beneath it as cut"]}, "method": {"name": "r²SCAN on a slab", "program": "dft", "known_error": "In our r²SCAN tests on four faces of Fe and Ni, work functions were 0.25 to 1.0 eV too low, and Fe's mean surface energy matched measurement; other magnets' are untested."}, "notes": ["The slab was started in the crystal's magnetic order, and no other was tried at the face.", "The surface stress is rough: in our test on one face of a metal, it went from 0.8 to 1.9 N/m with the mesh and the thickness.", "The moments are sizes, for each element's outermost atoms, however deep those lie. Each is within a sphere whose radius is about 0.4 of its atom's shortest bond, so a change in that bond at the face changes the value by that alone.", "The cut breaks 53.0 Pd–Pd (2.78 Å) bonds per nm², for the two new faces together.", "The slab's two sides differ, so its energy and stress are their means, and any pair of numbers is in the order of the terminations.", "The slab is bare and stoichiometric. A learned potential (PET-OMat) chose its cut and starting positions, from which r²SCAN relaxed it, with its middle held. A reconstruction may have been missed, and no other thickness was tried.", "The remaining notes are on the crystal's structure and ground state.", "r²SCAN can give a metal moments that are too large, or that the real one lacks, and can choose the wrong order."], "structure": {"cell": {"a": 2.748, "c": 11.352}, "sites": [["Ni", "1a", 0, 0, 0], ["Pd", "1d", 0.5, 0.5, 0.5], ["Pd", "2g", 0, 0, 0.3253], ["Pd", "2h", 0.5, 0.5, 0.1484]], "relaxed_in": "r²SCAN", "starting_structure": "a calculated one from the Alexandria database", "slab": {"atoms": 6, "thickness_A": 11.4, "surface_cell": {"a": 2.75, "b": 2.75, "gamma": 90.0}}}, "values": {"mean_surface_energy_J_per_m2": 1.72, "work_function_eV": [5.09, 5.08], "mean_tensile_surface_stress_averaged_over_directions_N_per_m": 2.0, "outer_atoms_move_out_from_slab_middle_A": [{"Pd": -0.03}, {"Pd": -0.05}], "moment_within_spheres_of_topmost_atoms_μB": [{"Pd": 0.26, "Ni": 1.12}, {"Pd": 0.16, "Ni": 1.12}], "their_moment_within_spheres_in_the_crystal_μB": [{"Pd": 0.34, "Ni": 1.11}, {"Pd": 0.31, "Ni": 1.11}]}, "ground_state": {"method": "r²SCAN", "program": "dft", "energy_above_hull_meV_per_atom": 2, "magnetic_order": "ferromagnetic"}, "notes_on_the_results": {"notes": ["Another cut of this face gives 1.7 J/m², as the mean of its two sides."]}, "run_times": {"this_property": ["The learned potential PET-OMat, first guess at the structure, which DFT may not use (6 atoms): 15 s on 4 vCPUs (AMD EPYC).", "The learned potential PET-OMat, screening and relaxations of candidate slabs, 3 runs (at most 96 atoms): from 21 s (1 face) to 4.8 min (14 faces) on 16 vCPUs, summing to 6.8 min.", "r²SCAN relaxation in a fixed cell, 6 runs (spin-polarised, cell with vacuum): from 14 s (6 atoms, 196 k-points, 4 steps) to 14 min (48 atoms, 28 k-points, 8 steps) on 16 vCPUs (AMD EPYC), summing to 22 min.", "r²SCAN single point, 8 runs (spin-polarised): from 17 s (6 atoms, 2,400 k-points) to 6.6 min (48 atoms, 60 k-points, cell with vacuum) on 16 vCPUs (AMD EPYC), summing to 18 min.", "r²SCAN single point, 2 runs (6 atoms, 400 k-points, spin-polarised, cell with vacuum): 36 to 38 s each on 4 vCPUs (AMD EPYC).", "Together these used 13 vCPU-hours.", "These runs were for 6 cuts of its faces together."]}}